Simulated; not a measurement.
{"formula": "WNi4Pt3", "space_group": "C2/m", "property": "plasma frequency and Fermi velocity", "method": {"name": "r²SCAN", "program": "The DFT code and BoltzTraP2 26.3.1", "known_error": "In our tests on 28 metals, its plasma frequencies missed the measured ones by 13% in the median and were mostly too high, most of all in the magnets Fe and FeSn, at 1.7 and 2.6 times the measured."}, "notes": ["BoltzTraP2 interpolated the bands from 5670 irreducible k-points. The sums over the Fermi surface are at 300 K, without spin–orbit coupling. The plasma frequency is Drude's, unscreened. All electrons are taken to have one mean free path λ, which isn't calculated. Correlations that make electrons heavier are left out.", "These are the figures of the magnetic order that is given, and can change much with that order."], "caution": "The crystal's structure or ground state is in some doubt; see the notes after the results.", "values": {"plasma_frequency_eV": 2.83, "rms_fermi_velocity_1e5_m_per_s": 2.31, "resistivity_times_mean_free_path_1e-16_ohm_m2": 16.0, "lowest_plasma_frequency_eV": 2.69, "highest_plasma_frequency_eV": 2.94, "resistivity_times_mean_free_path_along_best_axis_1e-16_ohm_m2": 14.5, "resistivity_times_mean_free_path_along_worst_axis_1e-16_ohm_m2": 18.7}, "structure": {"cell": {"a": 8.156, "b": 3.771, "c": 7.614, "beta": 117.83}, "sites": [["W", "2a", 0, 0, 0], ["Ni", "4i", 0.2489, 0, 0.8786], ["Ni", "4i", 0.2524, 0, 0.3692], ["Pt", "2c", 0, 0, 0.5], ["Pt", "4i", 0.4964, 0, 0.7571]], "relaxed_in": "r²SCAN", "starting_structure": "a calculated one from the Alexandria database"}, "ground_state": {"method": "r²SCAN", "program": "dft", "energy_above_hull_meV_per_atom": 44, "magnetic_order": "antiferromagnetic", "kind_of_order_is_decided_in_this_method": false}, "notes_on_the_results": {"notes": ["The plasma frequency is 2.94 eV along a, 2.85 normal to the ab plane and 2.69 along b, with a root mean square of 2.83. On their own k-mesh, these sums have 0.74 states per eV and atom at the Fermi level.", "The resistivity times λ is 14.5 × 10⁻¹⁶ Ω m² at 2° from a, 15.4 along b and 18.7 at 2° from the normal to the ab plane, with a harmonic mean of 16.0.", "The remaining notes are on the crystal's structure and ground state.", "The magnetic order is undecided, since the lowest states are too close to rank with confidence. DFT often gives a metal weak moments that the real one lacks, so this one's may not be real."]}, "run_times": {"this_property": ["r²SCAN single point with band energies, 33 runs (16 atoms, 480 k-points, spin-polarised): from 67 s (bands at 300 k-points) to 1.8 min (bands at 320 k-points) on 16 vCPUs (AMD EPYC), summing to 45 min.", "BoltzTraP2, band interpolation and Boltzmann transport, 4 runs (16 atoms, 24 bands): from 7 s (112 irreducible k-points) to 30 s (2,100 irreducible k-points) on 4 vCPUs (AMD EPYC), summing to 51 s.", "BoltzTraP2, band interpolation and Boltzmann transport (16 atoms, 24 bands, 5,670 irreducible k-points): 98 s on 32 vCPUs (AMD EPYC).", "Together these used 13 vCPU-hours."]}}